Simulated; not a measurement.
{"formula": "Ba3ZrNb2O9", "space_group": "P-3m1", "property": "phonon spectrum", "method": {"name": "harmonic phonons by finite displacements in r²SCAN", "program": "The DFT code for the forces and phonopy 4.13 for the interpolation, with our own scripts for the force constants and sums", "known_error": "In our tests on crystals that r²SCAN makes magnetic metals, the highest optical frequency at Γ, without any longitudinal shift, was typically 4% from the measured one and at worst 19% (12 crystals), but it gave a stable ferromagnet (hcp Co) a large imaginary mode in two programs."}, "notes": ["The force constants are from frozen waves at 4 distinct wavevectors, on a superlattice that is at least 11 Å across.", "The electrons are smeared by 0.15 eV, which weakens any anomaly that comes from the Fermi surface.", "The sums over the modes are given whether or not the crystal survives to each temperature, and leave out anharmonicity, thermal expansion, the electrons' part and the spins' part.", "The k-points can move a metal's low modes far: in our tests a denser mesh raised one by half in one metal, and made a large imaginary one real in another.", "The spectrum is that of this magnetic state, and weak moments that the real metal lacks could hide an instability.", "An instability that the Fermi surface causes between the calculated wavevectors could be missed, as could a weak one to a uniform strain.", "The Debye temperature is that of a Debye spectrum with the same mean frequency, and can lie far from the usual one, which rests on the sound waves.", "The dispersion's lines are in the reciprocal axes of the conventional cell, and run from Γ up to the wave that doubles the primitive cell. A point with * is interpolated, which is least sure for the lowest branches, and can make a real mode imaginary.", "The remaining notes are on the crystal's structure and ground state.", "Without a U, r²SCAN can turn an insulating oxide or halide with moments into a metal.", "r²SCAN can give a metal moments that are too large, or that the real one lacks, and can choose the wrong order."], "caution": "Some of these results are doubtful; see the notes after them.", "structure": {"cell": {"a": 5.849, "c": 7.158}, "sites": [["Ba", "1a", 0, 0, 0], ["Ba", "2d", "1/3", "2/3", 0.3339], ["Zr", "1b", 0, 0, 0.5], ["Nb", "2d", "1/3", "2/3", 0.8378], ["O", "3e", 0.5, 0, 0], ["O", "6i", 0.1695, 0.8305, 0.6713]], "relaxed_in": "r²SCAN", "starting_structure": "a calculated one, made by putting other elements into a structure from the Materials Project or the Crystallography Open Database and relaxing it with the learned potential PET-OMat"}, "values": {"has_imaginary_modes": false, "highest_frequency_cm-1": 726, "optical_frequencies_at_gamma_cm-1": [98, 101, 102, 102, 104, 104, 130, 130, 130, 175, 175, 182, 183, 183, 190, 261, 266, 277, 277, 293, 293, 301, 301, 307, 323, 335, 335, 371, 371, 393, 393, 412, 423, 513, 515, 515, 546, 546, 555, 555, 609, 699], "frequencies_at_zone_boundary_cm-1": {"A": [74, 74, 76, 76, 99, 104, 112, 112, 113, 137, 137, 137, 160, 160, 162, 162, 168, 174, 244, 277, 277, 289, 305, 306, 306, 320, 320, 322, 322, 346, 351, 351, 390, 398, 398, 417, 513, 513, 526, 526, 534, 544, 573, 573, 726], "M": [85, 85, 87, 89, 91, 98, 99, 104, 105, 149, 162, 165, 166, 183, 184, 204, 204, 233, 246, 250, 251, 277, 291, 293, 308, 314, 323, 327, 346, 356, 361, 372, 392, 395, 421, 427, 479, 491, 512, 514, 521, 526, 536, 559, 683], "L": [88, 89, 91, 94, 94, 96, 100, 104, 127, 133, 133, 178, 180, 182, 184, 217, 221, 226, 226, 230, 288, 288, 291, 293, 301, 303, 323, 323, 335, 360, 361, 362, 376, 416, 422, 467, 497, 498, 500, 512, 513, 538, 544, 558, 673]}, "dispersion_cm-1": {"(ζ, 0, 0)": {"ζ = 0": [0, 0, 0, 98, 101, 102, 102, 104, 104, 130, 130, 130, 175, 175, 182, 183, 183, 190, 261, 266, 277, 277, 293, 293, 301, 301, 307, 323, 335, 335, 371, 371, 393, 393, 412, 423, 513, 515, 515, 546, 546, 555, 555, 609, 699], "ζ = 1/4*": [52, 56, 90, 92, 95, 100, 102, 103, 104, 136, 137, 156, 158, 190, 192, 199, 200, 221, 226, 240, 274, 286, 296, 299, 300, 306, 318, 321, 332, 348, 370, 373, 386, 393, 423, 430, 503, 508, 509, 521, 538, 540, 541, 590, 689], "ζ = 1/2": [85, 85, 87, 89, 91, 98, 99, 104, 105, 149, 162, 165, 166, 183, 184, 204, 204, 233, 246, 250, 251, 277, 291, 293, 308, 314, 323, 327, 346, 356, 361, 372, 392, 395, 421, 427, 479, 491, 512, 514, 521, 526, 536, 559, 683]}, "(ζ, ζ, 0)": {"ζ = 0": [0, 0, 0, 98, 101, 102, 102, 104, 104, 130, 130, 130, 175, 175, 182, 183, 183, 190, 261, 266, 277, 277, 293, 293, 301, 301, 307, 323, 335, 335, 371, 371, 393, 393, 412, 423, 513, 515, 515, 546, 546, 555, 555, 609, 699], "ζ = 1/3*": [86, 86, 87, 91, 91, 92, 105, 105, 107, 142, 149, 149, 183, 183, 183, 219, 227, 227, 238, 238, 248, 295, 295, 298, 304, 311, 311, 347, 350, 360, 360, 374, 374, 410, 410, 436, 484, 484, 489, 504, 527, 527, 549, 549, 674], "ζ = 1/2": [85, 85, 87, 89, 91, 98, 99, 104, 105, 149, 162, 165, 166, 183, 184, 204, 204, 233, 246, 250, 251, 277, 291, 293, 308, 314, 323, 327, 346, 356, 361, 372, 392, 395, 421, 427, 479, 491, 512, 514, 521, 526, 536, 559, 683]}, "(0, 0, ζ)": {"ζ = 0": [0, 0, 0, 98, 101, 102, 102, 104, 104, 130, 130, 130, 175, 175, 182, 183, 183, 190, 261, 266, 277, 277, 293, 293, 301, 301, 307, 323, 335, 335, 371, 371, 393, 393, 412, 423, 513, 515, 515, 546, 546, 555, 555, 609, 699], "ζ = 1/4*": [44, 44, 70, 92, 92, 100, 108, 110, 110, 138, 138, 139, 152, 153, 153, 182, 182, 220, 223, 276, 276, 294, 299, 301, 301, 307, 307, 332, 332, 333, 361, 361, 397, 397, 400, 424, 514, 514, 518, 533, 533, 567, 567, 579, 715], "ζ = 1/2": [74, 74, 76, 76, 99, 104, 112, 112, 113, 137, 137, 137, 160, 160, 162, 162, 168, 174, 244, 277, 277, 289, 305, 306, 306, 320, 320, 322, 322, 346, 351, 351, 390, 398, 398, 417, 513, 513, 526, 526, 534, 544, 573, 573, 726]}}, "density_of_states": {"bin_width_cm-1": 40, "percent_of_modes": [0, 2, 17, 6, 10, 7, 5, 13, 8, 7, 4, 1, 9, 7, 2, 0, 1, 1, 0]}, "mean_frequency_cm-1": 295, "mean_frequency_by_element_cm-1": {"Ba": 102, "Zr": 229, "Nb": 241, "O": 379}, "debye_temperature_of_the_mean_frequency_K": 566, "widest_gap_cm-1": 61, "branch_groups": [{"branches": 36, "range_cm-1": [0, 467], "kinetic_energy_percent": {"O": 50, "Ba": 25, "Nb": 16}}, {"branches": 8, "range_cm-1": [479, 609], "kinetic_energy_percent": {"O": 99}}, {"branches": 1, "range_cm-1": [670, 726], "kinetic_energy_percent": {"O": 99}}], "zero_point_energy_meV_per_atom": 54.9, "vibrational_free_energy_meV_per_atom": {"50 K": 55, "100 K": 53, "200 K": 41, "298 K": 22, "600 K": -77, "1000 K": -265}, "vibrational_entropy_J_per_K_mol_atoms": {"50 K": 1.7, "100 K": 6.1, "200 K": 15.4, "298 K": 23.0, "600 K": 38.6, "1000 K": 51.0}, "isochoric_heat_capacity_J_per_K_mol_atoms": {"50 K": 3.8, "100 K": 9.6, "200 K": 17.1, "298 K": 20.6, "600 K": 23.7, "1000 K": 24.5}, "isochoric_specific_heat_at_298_K_J_per_g_K": 0.371, "mean_on_site_force_constant_N_per_m": {"Ba": 93, "Zr": 319, "Nb": 370, "O": 153}, "rms_displacement_along_one_axis_at_298_K_Å": {"Ba": 0.079, "Zr": 0.055, "Nb": 0.054, "O": 0.081}, "rms_displacement_along_one_axis_at_0_K_Å": {"Ba": 0.036, "Zr": 0.031, "Nb": 0.03, "O": 0.058}, "rms_displacement_by_axis_at_298_K_Å": {"Ba": {"c": 0.079, "perpendicular to c": 0.079}, "Zr": {"c": 0.055, "perpendicular to c": 0.055}, "Nb": {"c": 0.054, "perpendicular to c": 0.054}, "O": {"c": 0.081, "perpendicular to c": 0.081}}}, "ground_state": {"method": "r²SCAN", "program": "dft", "energy_above_hull_meV_per_atom": 13, "magnetic_order": "ferromagnetic", "kind_of_order_is_decided_in_this_method": false}, "notes_on_the_results": {"notes": ["The zone's boundary is listed only where a wave doubles the cell. The softest mode there has 81% of its kinetic energy on Ba, and moves the atoms mostly perpendicular to c. Ba moves furthest.", "It's calculated as a metal, without LO–TO splitting, so if the real crystal has a gap, the top of each band of modes may be too low.", "The forces are those of its calculated ferromagnetic order at 0 K.", "The remaining notes are on the crystal's structure and ground state.", "The magnetic order is undecided, since the lowest states are too close to rank with confidence.", "The ground state's Fermi level lies about 0.8 eV above a gap of about 2.9 eV, with 2 electrons between them for every 15 atoms."]}, "run_times": {"this_property": ["r²SCAN single point, 53 runs (spin-polarised): from 37 s (15 atoms, 576 k-points) to 9.3 min (30 atoms, 288 k-points) on 16 vCPUs, summing to 4.1 h.", "phonopy, phonon spectrum and thermal properties from given force constants (15 atoms): 3 s on 4 vCPUs (Intel Xeon).", "phonopy, phonon density of states from given force constants (15 atoms): 2 s on 4 vCPUs (Intel Xeon).", "phonopy, phonon dispersion from given force constants (15 atoms): 4 s on 4 vCPUs (Intel Xeon).", "Together these used 66 vCPU-hours."]}}